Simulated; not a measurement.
{"formula": "RhSn", "space_group": "P6_3/mmc", "property": "optical response and colour of a metal", "method": {"name": "r²SCAN", "program": "dft", "known_error": "In our tests on 21 metals, its reflectance near 633 nm missed the measured one by 4 percentage points in the median, but by 19 to 28 in copper, TiN and AuAl₂, and in an earlier test by 38 in VN."}, "notes": ["The spectrum is that of independent particles, without local fields or spin–orbit coupling. The free electrons' damping isn't calculated, but taken as 0.1 eV. The transitions between bands are smeared by 0.1 eV, and their lifetimes, which would smooth peaks and dips, are left out.", "A reflectance is a flat surface's at normal incidence, and the colour is that of its mirror reflection in daylight. They and ε are means over polarisations. The film is free-standing and has that mean ε, and the sunlight is AM1.5G. The sphere is far smaller than the wavelength, and a value for a range is a mean over photon energy.", "The lowest plasmon is taken as the first energy at which ε₁ rises through zero with an ε₂ under 2, or under 5 if that zero is sharp. The strongest peak of energy loss can lie far higher. Over 8 eV ε₁ often grazes zero, so the plasmon can be many eV wide, and another zero could have counted. Its energy hasn't been tested against measurement."], "caution": "The crystal's structure or ground state is in some doubt; see the notes after the results.", "structure": {"cell": {"a": 3.915, "c": 5.738}, "sites": [["Rh", "2a", 0, 0, 0], ["Sn", "2c", "1/3", "2/3", 0.25]], "relaxed_in": "r²SCAN", "starting_structure": "a calculated one from the Alexandria database"}, "values": {"unscreened_plasma_energy_of_free_electrons_eV": 6.32, "least_unscreened_plasma_energy_over_polarisations_eV": 4.42, "polarisation_of_plasmon_and_onset": "across c", "lowest_plasmon_eV": 15.56, "interband_onset_eV": null, "reflectance_percent": {"450 nm": 50, "550 nm": 58, "633 nm": 62, "650 nm": 63}, "permittivity_at_633_nm": {"ε1": -9.2, "ε2": 13}, "interband_ε2": {"0.5 eV": 6.5, "0.75 eV": 7.0, "1 eV": 17, "1.25 eV": 34, "1.5 eV": 25, "2 eV": 12, "3 eV": 7.2, "5 eV": 11}, "plasmonic_quality_−ε1/ε2_at_633_nm": 0.7, "colour_CIELAB": {"L*": 81, "a*": 0, "b*": 8, "C*": 8}, "sunlight_absorbed_by_an_opaque_piece_percent": 38, "daylight_through_a_10_nm_film_percent": 36, "width_of_hyperbolic_range_eV": 0.0, "absorption_of_a_small_sphere_in_water_um2_per_um3": {"400 to 700 nm": 22, "700 to 1350 nm": 5.3}, "mean_interband_ε2_from_800_to_2500_nm": 19}, "ground_state": {"method": "r²SCAN", "program": "dft", "energy_above_hull_meV_per_atom": 11, "magnetic_order": "none"}, "notes_on_the_results": {"notes": ["The free electrons' plasma energy is 6.32 eV (7.1 across c and 4.4 along c). The plasmon is given for light polarised across c, where the crystal conducts best. That polarisation's ε₁ first rises through zero at 3.42 eV, but with an ε₂ of 5.3 that is too damped to count as a plasmon. The lowest zero that is sharp, or has little loss, is the plasmon at 15.56 eV.", "Up to 8 eV, the mean ε₂ of the transitions between bands has local peaks of 35 at 1.2 eV and 11 at 4.6 eV. For light polarised across c, the ε₂ of the transitions between bands is already over 1 at 0.3 eV, the lowest energy that is looked at, so no onset is given. A clear window, in which it stays under 1 just above the plasmon, is looked for only where the plasmon lies under 5 eV.", "At 633 nm, by axis, ε is −16 + 15i across c and 3.6 + 10i along c. Depending on the polarisation, it reflects 74% across c and 38% along c, a contrast of 36 points.", "Between 0.5 and 5 eV, a small sphere of it in water absorbs with its most prominent peak at 3.19 eV, where its cross-section for each volume is 43 μm² per μm³ and ε is −1.9 + 5.6i for the polarisation that absorbs most. The sphere's plasmon needs ε₁ near −3.5 and a small ε₂.", "From 0.94 eV to 3.41 eV, ε₁ is negative for one polarisation and positive for another, and that is the widest of several such stretches. But to count as hyperbolic it has to be larger in size than ε₂ in both, and no such range is 0.05 eV wide. Within that stretch it comes nearest at 2.84 eV, where ε is −4.9 + 6.9i across c and 6.3 + 8.9i along c.", "The remaining notes are on the crystal's structure and ground state.", "The crystal lies 11 meV per atom above another structure of this formula, one built by analogy with a form of RhGe, in space group Pnma."]}, "run_times": {"this_property": ["r²SCAN single point with independent-particle optics (4 atoms, 968 k-points, 66 bands, k·p interpolation between the k-points): 49 s on 4 vCPUs (Intel Xeon)."]}}